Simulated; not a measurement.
{"formula": "NiGeTeO6", "space_group": "P-31c", "property": "electronic permittivity and Born charges", "method": {"name": "HSE06 perturbation theory, with the ions held, on the structure from r²SCAN+U (U = 2.4 eV on Ni), in its magnetic order", "program": "dft", "known_error": "In our tests of HSE06 on 15 magnetic insulators, beside four in which it gave no value or didn't finish, the electronic permittivity was typically 6% from the measured one, and no crystal's mean error was much over 10%, except in two compounds of Eu, whose values were 20 and 51% too high."}, "notes": ["The indices and the reflectance, at normal incidence, hold well below the gap and above the vibrations, and the polarisability is by Clausius and Mossotti's relation. A single permittivity is a mean over directions, and the single index and the reflectance follow from the mean electronic permittivity. The principal indices are listed lowest first, and the birefringence is their spread.", "Tensors have x along a and y in the plane of a and b, and a Born tensor is that of the atom at its site's listed position, with a row for each direction of the field.", "The structure's stability wasn't tested in HSE06.", "The values leave out spin–orbit coupling.", "The remaining notes are on the crystal's structure and ground state.", "In our tests on oxides of divalent Mn or Ni, the gap in r²SCAN with a U was mostly too narrow, by up to 1.8 eV.", "r²SCAN+U can choose the wrong magnetic order, or give one to a crystal that really has none."], "values": {"electronic_permittivity": 3.84, "refractive_index": 1.96, "principal_refractive_indices": [1.864, 2.007, 2.007], "birefringence": 0.144, "reflectance_below_the_gap": 0.105, "electronic_polarisability_Å3_per_formula_unit": 11.1, "electronic_permittivity_tensor": [[4.03, 0, 0], [0, 4.03, 0], [0, 0, 3.47]], "born_charges_e": [{"site": "Ni", "mean": 2.47, "tensor": [[2.35, -0.16, 0], [0.16, 2.35, 0], [0, 0, 2.7]]}, {"site": "Ge", "mean": 3.91, "tensor": [[4.48, 0, 0], [0, 4.48, 0], [0, 0, 2.78]]}, {"site": "Te", "mean": 4.99, "tensor": [[5.48, 0, 0], [0, 5.48, 0], [0, 0, 4.01]]}, {"site": "O", "mean": -1.9, "tensor": [[-2.21, -0.23, 0.23], [-0.18, -1.9, -0.42], [0.33, -0.46, -1.58]]}]}, "structure": {"cell": {"a": 4.97, "c": 8.908}, "sites": [["Ni", "2b", 0, 0, 0], ["Ge", "2c", "1/3", "2/3", 0.25], ["Te", "2d", "2/3", "1/3", 0.25], ["O", "12i", 0.005, 0.3579, 0.1335]], "relaxed_in": "r²SCAN+U (U = 2.4 eV on Ni)", "starting_structure": "a calculated one from the Alexandria database"}, "ground_state": {"method": "r²SCAN+U", "program": "dft", "energy_above_hull_meV_per_atom": 18, "magnetic_order": "antiferromagnetic"}, "run_times": {"this_property": ["HSE06 single point (18 atoms, 18 k-points, spin-polarised): 25 s on 16 vCPUs (AMD EPYC).", "HSE06 DFPT permittivity and Born charges with their ground state (18 atoms, 18 k-points, further k-points of its own for the field's response, spin-polarised): 3.8 min on 16 vCPUs (AMD EPYC).", "Together these used 67 vCPU-minutes."]}}